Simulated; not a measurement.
{"formula": "BaZnWF7", "space_group": "P2_1/c", "property": "relaxed structure and formation energy", "method": {"name": "r²SCAN+U (U = 3 eV on W)", "program": "dft", "known_error": "On oxides and halides with a U in our tests, it missed measured formation enthalpies by 0.03 eV per atom and volumes by 1% on average. Its competing phases and elements may have used any of our builds. Put on one zero, their energies agreed within 0.13 meV per atom in nine of ten, but about one magnetic run in fifty ended in another state."}, "notes": ["The values with spin–orbit coupling rest on a further run, with no atom moved and the spins started along c. All the others leave it out.", "The hull is built from a list of measured and predicted phases of these elements, in the same method. Most of those were relaxed by a learned potential and then loosely by DFT, which in a few left the potential's cell as it was.", "The energies of the metals with a U, and of O₂, F₂ and Cl₂, each have a shift that is fitted to measured formation enthalpies.", "In our tests on fluorides of Cr and Co, the method favoured the metal's higher valence by about 0.2 eV per metal atom, which bears on the energy above the hull.", "A label such as F1 counts that element's sites, in the structure's order.", "The formation energy is relative to bcc Ba, hcp Zn, W's fitted energy and F₂'s fitted energy.", "Our list of phases has no other structure of this formula, so none was compared.", "The formation energy isn't corrected for spin–orbit coupling.", "The gap in r²SCAN+U may be too narrow, but a U on Mo or W can also open a gap in a crystal that is really a metal.", "The magnetic orders were compared without spin–orbit coupling, which is strong on W, and can change which is lowest.", "r²SCAN+U can choose the wrong magnetic order, or give one to a crystal that really has none."], "caution": "Some of these results are doubtful; see the notes after them.", "structure": {"cell": {"a": 5.656, "b": 10.124, "c": 9.765, "beta": 92.5}, "sites": [["Ba", "4e", 0.2389, 0.1759, 0.0048], ["Zn", "4e", 0.1858, 0.6061, 0.8078], ["W", "4e", 0.3044, 0.6105, 0.1825], ["F", "4e", 0.0058, 0.7123, 0.2451], ["F", "4e", 0.0984, 0.5406, 0.6282], ["F", "4e", 0.1356, 0.0635, 0.6209], ["F", "4e", 0.2375, 0.7008, 0.9909], ["F", "4e", 0.3705, 0.0466, 0.38], ["F", "4e", 0.3991, 0.538, 0.3724], ["F", "4e", 0.4752, 0.7162, 0.7463]], "relaxed_in": "r²SCAN+U (U = 3 eV on W)", "before_relaxation": {"source": "a calculated one from the Alexandria database", "space_group": "P2_1/c", "cell": {"a": 5.815, "b": 10.335, "c": 9.963, "beta": 92.48}, "sites": [["Ba", "4e", 0.236, 0.1718, 0.0065], ["Zn", "4e", 0.186, 0.6071, 0.8077], ["W", "4e", 0.3043, 0.6084, 0.1829], ["F", "4e", 0.0084, 0.7106, 0.2454], ["F", "4e", 0.0948, 0.5411, 0.6287], ["F", "4e", 0.1352, 0.0656, 0.6234], ["F", "4e", 0.235, 0.6978, 0.9919], ["F", "4e", 0.3713, 0.0451, 0.3785], ["F", "4e", 0.3997, 0.5384, 0.3745], ["F", "4e", 0.4721, 0.7171, 0.7448]]}}, "values": {"formation_energy_eV_per_atom": -3.068, "energy_above_hull_meV_per_atom": 40, "band_gap_eV": 3.42, "gap_is_direct": false, "least_direct_gap_eV": 3.43, "density_g_per_cm3": 6.18, "volume_Å3_per_atom": 13.97, "magnetic_order": "antiferromagnetic", "kind_of_order_is_decided_in_this_method": false, "net_moment_μB_per_formula_unit": 0.0, "band_gap_with_spin_orbit_eV": 3.3, "dimensions_of_bonding": 3, "is_polar": false, "nearest_neighbours_Å": {"Zn–F": 1.92, "W–F": 2.04, "Ba–F": 2.64}, "neighbours": {"Ba": "12 F at 2.64 to 3.21 Å [BaF₁₂ anticuboctahedron]", "Zn": "6 F at 1.92 to 2.18 Å [ZnF₆ octahedron, uneven bonds, angles 80 to 100°]", "W": "6 F at 2.04 to 2.10 Å [WF₆ octahedron, angles 82 to 98°]", "F1, F4 and F7": "1 W at 2.08 to 2.10 Å, 1 Zn at 2.04 to 2.18 Å (W–F–Zn 97 to 126°) and 2 Ba at 2.88 to 3.21 Å", "F2": "1 Zn at 1.92 Å and 2 Ba at 2.64 Å", "F3 and F5": "1 Zn at 1.98 to 2.02 Å, 1 W at 2.07 to 2.08 Å (Zn–F–W 119 to 127°) and 1 Ba at 2.94 to 3.16 Å", "F6": "1 W at 2.04 Å and 2 Ba at 2.70 and 2.71 Å"}, "shortest_distances_of_other_pairs_Å": {"Zn–W": 3.2, "Ba–Zn": 3.79, "Ba–W": 3.89}, "lowest_mixture_of_other_formulas": [{"formula": "BaWF6", "space_group": "C2/m", "share_of_atoms": 0.6, "formation_energy_eV_per_atom": -3.339, "structure_is_by_analogy": true}, {"formula": "Ba2Zn7F18", "space_group": "P-1", "share_of_atoms": 0.338, "formation_energy_eV_per_atom": -2.982, "structure_is_from": "the Materials Project"}, {"formula": "ZnF2", "space_group": "P4_2/mnm", "share_of_atoms": 0.037, "formation_energy_eV_per_atom": -2.605, "structure_is_from": "the Materials Project"}, {"formula": "W", "share_of_atoms": 0.025}], "energy_above_that_mixture_meV_per_atom": 40}, "notes_on_the_results": {"notes": ["DFT reaches this structure both by itself and after a learned potential has taken the relaxation's first steps. No distortion of lower symmetry was looked for, except any that an order of spins or orbitals brings, so the crystal may be unstable against one.", "The lowest orders that were compared lie within 1 meV per magnetic atom of each other, so in this method the crystal would order only below about 10 K, if at all, unless other pairs of spins couple more strongly.", "Through its 12 F, Ba shares faces with 1 Zn and 1 W, edges with 4 Ba, 2 Zn and 2 W, and corners with 2 Ba, 3 Zn and 3 W. Through its 6 F, Zn shares a face with 1 Ba, edges with 2 Ba and 1 W, and corners with 3 Ba and 3 W. Through its 6 F, W shares a face with 1 Ba, edges with 2 Ba and 1 Zn, and corners with 3 Ba and 3 Zn.", "The lowest calculated mixture of competing phases rests on the fitted energy of W, with which that metal's compounds are usually off by 0.1 eV for each of its atoms, and seldom by over 0.3. Alloys and other metal-rich compounds of W are left out in r²SCAN+U, and one of them might lower the mixture.", "The magnetic order is undecided, since the lowest states are too close to rank with confidence.", "The gap depends on the order: in r²SCAN+U and on the same k-points, another state, with a net moment of 1.5 μB per formula unit, has a gap that is 0.14 eV narrower.", "Occupations of the d shells' natural orbitals, out of 1 for each spin, with U = 3 eV on W: W, majority 0.99 × 3, 0.22, 0.21 and minority 0.19 × 2, 0.09 × 2, 0.08.", "The band gap is indirect, from the zone-boundary point k = (0.5, 0, 0) to Γ. The least direct gap lies at Γ. Here k is in the reciprocal axes of the conventional cell.", "Its band edges weren't searched for again with spin–orbit coupling, so its gap with that may be too wide."]}, "run_times": {"relaxation_and_ground_state": ["The learned potential PET-MAD, first guess at the structure, which DFT may not use (40 atoms): 38 s on 4 vCPUs (AMD EPYC).", "r²SCAN+U single point, 22 runs (spin-polarised): from 13 s (40 atoms, 12 k-points, light settings) to 1.7 min (40 atoms, 72 k-points) on 16 vCPUs, summing to 11 min.", "r²SCAN+U single point (40 atoms, 12 k-points, light settings): 22 s on 4 vCPUs (Intel Xeon).", "r²SCAN+U search for the lowest filling of the orbitals (40 atoms, 4 k-points, spin-polarised, light settings): 10 min on 4 vCPUs (Intel Xeon).", "r²SCAN+U relaxation, 3 runs (40 atoms, spin-polarised): from 26 s (12 k-points, 6 steps) to 3.0 min (16 k-points, 25 steps) on 16 vCPUs (AMD EPYC), summing to 4.0 min.", "r²SCAN+U single point with band energies, 3 runs (40 atoms, spin-polarised): from 25 s (12 k-points, bands at 14 k-points) to 2.2 min (72 k-points, bands at 74 k-points) on 16 vCPUs (AMD EPYC), summing to 3.9 min.", "r²SCAN+U+SOC single point with band energies (40 atoms, 12 k-points, bands at 14 k-points): 83 s on 16 vCPUs (AMD EPYC).", "Together these used 6.0 vCPU-hours."]}}